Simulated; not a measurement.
{"formula": "Cs2AgInCl6", "space_group": "Fm-3m", "property": "the gap in a hybrid whose exact exchange follows the crystal's screening at every distance", "method": {"name": "a range-separated dielectric-dependent hybrid, starting from the crystal as relaxed in r²SCAN+rVV10", "program": "dft", "run_in": "DD-RSH-CAM with spin–orbit coupling", "in_general": "DD-RSH-CAM (Chen et al., 2018, Phys. Rev. Materials 2, 073803) has full exact exchange at short range, and at long range a share 1/ε∞, by r²SCAN. Elements beyond Ni bring spin–orbit coupling, except beside some lanthanides. Zero-point motion is omitted. On 37 semiconductors without O or Cu, at measured cells, its mean error was 0.16 eV, and plain HSE06's 0.22. Many oxides' gaps are 0.5 to 1 eV too wide. The DFT code gives the permittivity, the screening and the levels. Our own scripts fit the range, and find the band edges, taking levels between the k-mesh's points from a like hybrid of shorter range."}, "notes": ["The share at long range is the inverse of the electronic permittivity, which by perturbation theory in r²SCAN is 3.44."], "values": {"band_gap_by_DD-RSH-CAM_in_eV": 4.2, "excess_of_the_least_direct_gap_over_the_band_gap_by_DD-RSH-CAM_in_eV": 0, "electronic_permittivity_by_r²SCAN": 3.44, "inverse_range_of_the_screening_in_Å⁻¹": 1.26}, "structure": {"cell": {"a": 10.423}, "sites": [["Cs", "8c", 0.25, 0.25, 0.25], ["Ag", "4a", 0, 0, 0], ["In", "4b", 0.5, 0.5, 0.5], ["Cl", "24e", 0.2576, 0, 0]], "relaxed_in": "r²SCAN+rVV10", "starting_structure": "a measured one from the Crystallography Open Database"}, "notes_on_the_results": {"notes": ["The DFT code calculated the crystal as relaxed in r²SCAN+rVV10, with no atom moved, and made its orbitals self-consistent in the dielectric-dependent hybrid DD-RSH-CAM. Here its share of exact exchange falls from 100% at short range to 29.1% at long range, and the rest is PBE's. The share is half way down when two electrons are 0.38 Å apart.", "The inverse range, μ = 1.26 Å⁻¹, is fitted to the screening, as calculated at 1242 wavevectors in the random-phase approximation on r²SCAN's bands.", "Band gap in DD-RSH-CAM, with spin–orbit coupling: 4.20 eV, direct, at Γ. Without the coupling the band gap is 4.22 eV."]}, "run_times": {"this_calculation": ["r²SCAN DFPT permittivity and Born charges with their ground state (10 atoms, 4×4×4 k-mesh, 4×4×4 k-mesh for the density and further k-points of its own for the field's response): 37 s on 4 vCPUs (Intel Xeon).", "RPA@r²SCAN dielectric matrix at one q-point with its ground state (10 atoms, 4 k-points, 1,181 empty bands, 150 eV screening cutoff): 20 s on 16 vCPUs (AMD EPYC).", "DD-RSH-CAM single point (10 atoms, 3×3×3 k-mesh): 34 s on 16 vCPUs (Intel Xeon).", "DD-RSH-CAM's screened stand-in single point with band energies (10 atoms, 3×3×3 k-mesh, bands at 2 k-points): 24 s on 16 vCPUs (AMD EPYC).", "r²SCAN+SOC single point with band energies (10 atoms, 3×3×3 k-mesh, with a search for the band edges over many further k-points): 12 s on 16 vCPUs (Intel Xeon).", "DD-RSH-CAM+SOC single point (10 atoms, 3×3×3 k-mesh): 79 s on 16 vCPUs (AMD EPYC).", "Together these used 48 vCPU-minutes."]}}